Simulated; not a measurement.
{"formula": "HoCo2Si2", "space_group": "I4/mmm", "property": "surface energy and work function", "of": {"face": "(1 0 1)", "termination": "half a plane of Ho, with Co at 0.89 Å beneath it as cut"}, "method": {"name": "r²SCAN on a slab", "program": "our DFT code", "known_error": "In our r²SCAN tests, work functions were 0.2 eV too low on average and up to 0.7 (37 faces of 16 crystals), and five elements' mean surface energies within 21% of measurement; compounds' are untested."}, "notes": ["The slab has no spin, so any moment that Co would take up at the face is left out.", "The surface stress is rough: in our test on one face of a metal, it went from 0.8 to 1.9 N/m with the mesh and the thickness.", "The cut leaves half of one plane on each side, and a face that ends in a whole plane can have very different values.", "The cut breaks 20.0 Ho–Co (3.09 Å), 20.0 Ho–Si (2.99 Å), 10.0 Co–Co (2.71 Å) and 10.0 Co–Si (2.25 Å) bonds per nm², for the two new faces together.", "The slab is bare and stoichiometric. A learned potential (PET-OMat) chose its cut and starting positions, from which r²SCAN relaxed it. A reconstruction may have been missed, and no other thickness was tried.", "The remaining notes are on the crystal's structure and ground state.", "Ho is calculated as trivalent, with its 4f electrons held in the core, so their moment and levels are left out. Its PAW file is pslibrary's, regenerated with an added f projector that was set by agreement with VASP."], "values": {"surface_energy_J_per_m2": 2.39, "work_function_eV": 3.47, "tensile_surface_stress_averaged_over_directions_N_per_m": 0.5, "outer_atoms_move_out_from_slab_middle_A": {"Ho": -0.21}}, "structure": {"cell": {"a": 3.836, "c": 9.68}, "sites": [["Ho", "2a", 0, 0, 0], ["Co", "4d", 0, 0.5, 0.25], ["Si", "4e", 0, 0, 0.3713]], "relaxed_in": "r²SCAN", "starting_structure": "a calculated one from the Materials Project", "slab": {"atoms": 40, "thickness_A": 14.3, "surface_cell": {"a": 3.84, "b": 10.41, "gamma": 90.0}}}, "ground_state": {"method": "r²SCAN", "program": "our DFT code", "energy_above_hull_meV_per_atom": 0, "magnetic_order_without_4f_moments": "none"}, "notes_on_the_results": {"notes": ["Another cut of this face gives 2.41 J/m², as the mean of its two sides."]}, "run_times": {"this_property": ["The learned potential PET-OMat, first guess at the structure, which DFT may not use (5 atoms): 8 s on 4 vCPUs (AMD EPYC).", "The learned potential PET-OMat, screening and relaxations of candidate slabs, 3 runs (at most 112 atoms): from 41 s (1 face) to 90 s (13 faces) on 16 vCPUs, summing to 3.1 min.", "Our DFT code, r²SCAN relaxation in a fixed cell, 3 runs (cell with vacuum, 5 steps): from 36 s (15 atoms, 100 k-points) to 4.9 min (30 atoms, 50 k-points) on 4 vCPUs, summing to 6.8 min.", "Our DFT code, r²SCAN relaxation in a fixed cell, 2 runs (cell with vacuum, 5 steps): 38 s (20 atoms, 100 k-points) and 67 s (40 atoms, 40 k-points) on 16 vCPUs (AMD EPYC).", "Our DFT code, r²SCAN single point, 4 runs: from 26 s (5 atoms, 3,150 k-points) to 57 s (5 atoms, 4,275 k-points) on 4 vCPUs, summing to 2.6 min.", "Our DFT code, r²SCAN single point, 6 runs: from 23 s (10 atoms, 1,680 k-points) to 99 s (40 atoms, 90 k-points, cell with vacuum) on 16 vCPUs (AMD EPYC), summing to 5.3 min.", "Together these used 3.3 vCPU-hours.", "These runs were for 5 cuts of its faces together."]}}